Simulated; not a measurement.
{"formula": "SiAsH", "space_group": "Pm", "property": "refractive index and optical absorption", "method": {"name": "r²SCAN+rVV10 by independent particles, moved to HSE06's gap, without excitons, local fields, phonons or spin–orbit coupling", "program": "dft", "known_error": "In our tests on 54 crystals with direct gaps over 1.2 eV, it missed the refractive index measured below the gap by 3% on average, while Abbe numbers were about a quarter too high, and absorption near the edge was often only half the measured."}, "notes": ["Local fields would lower the index and the absorption most for light polarised perpendicular to its layers. In our tests on four layered semiconductors, that index less the one within the layers was 0.2 to 0.6 too high, so a large birefringence may be half the real one, and a small one many times too small or of the wrong sign.", "The onsets share the error of HSE06's gap. In our tests on 150 semiconductors to which it gave 1 to 4 eV, HSE06 missed the measured gap by 0.3 eV on average, and was up to about 1 eV too narrow in ionic ones.", "Coordinates of k are in the reciprocal axes of the conventional cell.", "The remaining notes are on the crystal's structure and ground state.", "The gap in r²SCAN+rVV10 is typically 20 to 30% too narrow, by our tests."], "values": {"refractive_index_at_long_wavelengths": 2.71, "electronic_permittivity": 7.37, "refractive_index_at_589_nm": 2.92, "refractive_index_at_589_nm_by_polarisation": {"nearly perpendicular to the bc plane": 2.62, "along b": 3.05, "at 3° from c": 3.07}, "birefringence_at_long_wavelengths": 0.372, "birefringence_at_589_nm": 0.446, "abbe_number": null, "onset_of_direct_absorption_at_1_per_μm_eV": 2.86, "onset_above_band_gap_eV": 0.65, "onset_of_direct_absorption_at_10_per_μm_eV": 3.71, "direct_absorption_at_589_nm_per_μm": 0, "efficiency_of_an_ideal_solar_cell_0.5_μm_thick_by_direct_absorption_percent": 5.3}, "structure": {"cell": {"a": 4.987, "b": 3.659, "c": 5.964, "beta": 106.95}, "sites": [["Si", "1a", 0, 0, 0], ["Si", "1b", 0.1844, 0.5, 0.543], ["As", "1a", 0.8988, 0, 0.3655], ["As", "1b", 0.283, 0.5, 0.9584], ["H", "1a", 0.7213, 0, 0.8187], ["H", "1b", 0.466, 0.5, 0.5038]], "relaxed_in": "r²SCAN+rVV10", "starting_structure": "a calculated one from the Alexandria database"}, "ground_state": {"method": "r²SCAN+rVV10", "program": "dft", "energy_above_hull_meV_per_atom": 29, "magnetic_order": "none"}, "notes_on_the_results": {"notes": ["Every transition is moved up by 0.44 eV, which makes the least direct gap 2.50 eV, as in HSE06. The band gap in HSE06 is 2.21 eV, and without phonons nothing is absorbed between the two.", "The transition across r²SCAN+rVV10's least direct gap, at the zone-boundary point k = (0.5, 0, 0), is weak: its Kane energy 2|p|²/m is 0.12 eV, as a mean over polarisations. The first transition at that point whose mean Kane energy is 1 eV or more lies 0.55 eV higher.", "Direct absorption that is under 1 per μm, but can still matter in a thick piece, begins at the least direct gap of 2.50 eV.", "Some polarisation reaches 1 per μm at 2.80 eV, and at 3.35 eV all of them do, a spread of 0.55 eV. The first polarisation lies at 37° from c and the last along b, 90° apart.", "Up to 9 eV, the mean ε₂, smoothed by 0.1 eV, has a peak of 18 at 5.0 eV.", "The mean index rises by 0.1844 from 656 to 486 nm, for an Abbe number of 10.4, which doesn't count, since the crystal absorbs at or near those wavelengths.", "Sunlight (AM1.5G) offers 10.5 mA/cm² above the band gap of 2.21 eV, of which a film 500 nm thick on a mirror, with no reflection at its front, absorbs 3.1 by direct transitions. With only the radiative loss of a perfect absorber with that gap, a film's efficiency would be 5.3%."]}, "run_times": {"this_property": ["HSE06 single point with band energies (6 atoms, 96 k-points, bands at 4 k-points): 9 s on 16 vCPUs (Intel Xeon).", "r²SCAN+rVV10 single point with independent-particle optics (6 atoms, 160 k-points, 80-point k-mesh for the optics, 42 bands, k·p interpolation between the k-points): 28 s on 4 vCPUs (Intel Xeon).", "r²SCAN+rVV10 single point with independent-particle optics (6 atoms, 160 k-points, 1 k-point for the optics, 10 empty bands): 19 s on 4 vCPUs (Intel Xeon).", "Together these used 5.5 vCPU-minutes."]}}